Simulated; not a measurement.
{"formula": "OsSbAs", "space_group": "Pmn2_1", "property": "relaxed structure and formation energy", "method": {"name": "r²SCAN", "program": "our DFT code", "known_error": "On compounds other than oxides and halides in our tests, it missed measured formation enthalpies by 0.06 eV per atom and volumes by 1.6% on average. Its competing phases and elements may have used any of our builds. Put on one zero, their energies agreed within 0.13 meV per atom in nine of ten, but about one magnetic run in fifty ended in another state."}, "notes": ["A learned potential took the relaxation's first steps, and DFT finished it. No distortion of lower symmetry was looked for, except any that an order of spins or orbitals brings, so the crystal may be unstable against one.", "The values with spin–orbit coupling rest on a further run, with no atom moved. All the others leave it out. In our tests on six compounds, our DFT code and VASP differed by 0.01 eV per atom on average in the coupling's effect on the formation energy.", "The hull is built from a list of measured and predicted phases of these elements, in the same method. Most of those were relaxed by a learned potential and then loosely by DFT, which in a few left the potential's cell as it was.", "In our tests the cohesive energies of 22 transition metals missed by 0.4 eV per atom on average, and a compound carries its elements' errors in proportion.", "Our list of phases has no other structure of this formula, so none was compared.", "With spin–orbit coupling a gap in r²SCAN is usually too narrow, so it needn't be nearer the real one than the gap without."], "caution": "Some of these results are doubtful; see the notes after them.", "values": {"formation_energy_eV_per_atom": -0.15, "energy_above_hull_meV_per_atom": 22, "cohesive_energy_eV_per_atom": 4.66, "band_gap_eV": 0.71, "gap_is_direct": false, "least_direct_gap_eV": 1.01, "density_g_per_cm3": 11.09, "volume_Å3_per_atom": 19.32, "magnetic_order": "none", "formation_energy_with_spin_orbit_eV_per_atom": -0.137, "band_gap_with_spin_orbit_eV": 0.6, "least_direct_gap_with_spin_orbit_eV": 0.94, "dimensions_of_bonding": 3, "is_polar": true, "nearest_neighbours_Å": {"Os–As": 2.48, "Os–Sb": 2.62}, "neighbours": {"Os": "3 As (2 at 2.48 and 1 at 2.49 Å), 3 Sb (1 at 2.62 and 2 at 2.68 Å) and 2 Os at 3.15 Å", "Sb": "3 Os (1 at 2.62 and 2 at 2.68 Å), 1 As at 2.69 Å and 2 Sb at 3.15 Å", "As": "3 Os (2 at 2.48 and 1 at 2.49 Å) and 1 Sb at 2.69 Å"}, "lowest_mixture_of_other_formulas": [{"formula": "OsAs2", "space_group": "Pnnm", "share_of_atoms": 0.5, "formation_energy_eV_per_atom": -0.282, "structure_is_from": "the Materials Project"}, {"formula": "OsSb2", "space_group": "Pnnm", "share_of_atoms": 0.5, "formation_energy_eV_per_atom": -0.061, "structure_is_from": "the Materials Project"}], "energy_above_that_mixture_meV_per_atom": 22}, "structure": {"cell": {"a": 3.147, "b": 5.694, "c": 6.468}, "sites": [["Os", "2a", 0, 0.2289, 0], ["Sb", "2a", 0, 0.4205, 0.369], ["As", "2a", 0, 0.0664, 0.6434]], "relaxed_in": "r²SCAN", "before_relaxation": {"source": "a calculated one from the Alexandria database", "space_group": "Pmn2_1", "cell": {"a": 3.155, "b": 5.74, "c": 6.507}, "sites": [["Os", "2a", 0, 0.2287, 0], ["Sb", "2a", 0, 0.4203, 0.3685], ["As", "2a", 0, 0.0665, 0.6456]]}}, "notes_on_the_results": {"notes": ["Through its 3 As, Os shares corners with 6 Os (Os–As–Os 79 to 127°). That count leaves out Sb.", "The formation energy is relative to hcp Os, rhombohedral Sb and black As (not its usual form).", "No moments survive from a start with parallel spins.", "The band gap is indirect, from a point near k = (0.12, 0.4, 0) to a point near k = (0.23, 0, 0). The least direct gap lies at a point near k = (0.25, 0, 0.26). Here k is in the reciprocal axes of the conventional cell.", "Without spin–orbit coupling, a narrow gap in r²SCAN of a compound of Sb, Te, Hg or Tl can be too wide as well as too narrow."]}, "run_times": {"relaxation_and_ground_state": ["The learned potential PET-MAD, first guess at the structure, which DFT may not use (6 atoms): 17 s on 4 vCPUs (Intel Xeon).", "Our DFT code, r²SCAN single point, 4 runs (6 atoms): from 6 s (108 k-points) to 13 s (320 k-points) on 4 vCPUs (AMD EPYC), summing to 37 s.", "Our DFT code, r²SCAN relaxation (6 atoms, 168 k-points, 8 steps): 14 s on 4 vCPUs (AMD EPYC).", "Our DFT code, r²SCAN single point with band energies, 3 runs (6 atoms, 200 k-points): from 8 s (bands at 32 k-points) to 18 s (bands at 200 k-points) on 4 vCPUs (AMD EPYC), summing to 37 s.", "Our DFT code, r²SCAN+SOC single point with band energies (6 atoms, 108 k-points, bands at 16 k-points): 17 s on 4 vCPUs (AMD EPYC).", "Our DFT code, r²SCAN+SOC single point with band energies (6 atoms, 108 k-points, with a search for the band edges over many further k-points): 12 s on 16 vCPUs (Intel Xeon).", "Together these used 11 vCPU-minutes."]}}